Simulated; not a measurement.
{"formula": "CsTaPS6", "space_group": "P2_1/c", "property": "orbital make-up of the electronic states", "method": {"name": "r²SCAN+rVV10, with Löwdin's projections of the states", "program": "our DFT code", "known_error": "In our tests on 61 crystals, our DFT code and VASP agreed within 0.05 eV on a centre and 1 point on a share nine times in ten, but another choice of orbitals often changes a share by 10 to 60% of itself, and typically moves a centre by 0.1 eV, or by 0.3 for an early metal's d and 0.7 for a metal's p."}, "notes": ["Our DFT code projects the states on free atoms' orbitals, made orthogonal by Löwdin's method, and our own script averages over energy, so counts and shares are approximate.", "A shell's centre is the mean energy of the middle 80% of its filled states, over all its element's atoms, and its marks are the means around their 10% and 90% points. Its count includes its share of the bonds, so a formally empty shell has one too.", "Energies are from the valence-band top, and states are counted down to −17 eV. A shell may have gaps between its marks, so its centre is a mean and needn't be a level. Weight in a distant band can pull a mark far out, and the centre too.", "The shares of the highest filled and the lowest empty state are means over any states that are degenerate with them. Those within 0.3 eV can differ, since a flatter band nearby can outweigh that state.", "The rest of the states lies in shells that aren't named, such as most elements' outer s, or in no orbital, as between the atoms. Most metals' empty p shells aren't projected on, so their neighbours' counts and shares take in part of that weight.", "The empty d shell of Cs isn't projected on, so the other atoms' shares take in part of that weight.", "These states are calculated without spin–orbit coupling, which would split Cs 5p and Ta 5d.", "The remaining notes are on the crystal's structure and ground state.", "The gap in r²SCAN+rVV10 is typically 20 to 30% too narrow, by our tests."], "values": {"filled_shells": {"Cs 5p": {"electrons_per_atom": 6.0, "centre_eV": -7.68, "lower_mark_eV": -7.9, "upper_mark_eV": -7.5}, "Ta 5d": {"electrons_per_atom": 3.6, "centre_eV": null, "lower_mark_eV": null, "upper_mark_eV": -1.1}, "P 3p": {"electrons_per_atom": 2.8, "centre_eV": null, "lower_mark_eV": null, "upper_mark_eV": -3.7}, "S 3p": {"electrons_per_atom": 4.5, "centre_eV": -2.53, "lower_mark_eV": -5.9, "upper_mark_eV": -0.5}}, "shares_within_0.3_eV_of_the_valence_band_top_percent": {"S 3p": 93, "Ta 5d": 3, "P 3p": 1, "the rest": 4}, "shares_within_0.3_eV_of_the_conduction_band_bottom_percent": {"Ta 5d": 58, "S 3p": 33, "P 3p": 1, "the rest": 8}, "shares_of_the_highest_filled_state_percent": {"S 3p": 94, "Ta 5d": 2, "the rest": 3}, "shares_of_the_lowest_empty_state_percent": {"Ta 5d": 56, "S 3p": 33, "P 3p": 1, "the rest": 11}}, "structure": {"cell": {"a": 8.804, "b": 12.421, "c": 17.436, "beta": 99.22}, "sites": [["Cs", "4e", 0.1627, 0.0657, 0.1809], ["Cs", "4e", 0.3064, 0.1175, 0.7814], ["Ta", "4e", 0.161, 0.6818, 0.1372], ["Ta", "4e", 0.4085, 0.7395, 0.0087], ["P", "4e", 0.2196, 0.2437, 0.9932], ["P", "4e", 0.295, 0.7363, 0.3221], ["S", "4e", 0.0158, 0.5445, 0.1574], ["S", "4e", 0.0419, 0.1772, 0.9156], ["S", "4e", 0.1048, 0.705, 0.7506], ["S", "4e", 0.1439, 0.1906, 0.5835], ["S", "4e", 0.1549, 0.6327, 0.997], ["S", "4e", 0.2463, 0.6368, 0.4075], ["S", "4e", 0.3377, 0.6517, 0.6007], ["S", "4e", 0.3415, 0.5696, 0.0709], ["S", "4e", 0.3464, 0.1509, 0.4358], ["S", "4e", 0.3865, 0.1277, 0.0211], ["S", "4e", 0.3971, 0.6538, 0.2413], ["S", "4e", 0.4279, 0.645, 0.8763]], "relaxed_in": "r²SCAN+rVV10", "starting_structure": "a measured one from the Crystallography Open Database"}, "ground_state": {"method": "r²SCAN+rVV10", "program": "our DFT code", "energy_above_hull_meV_per_atom": 0, "magnetic_order": "none"}, "notes_on_the_results": {"notes": ["Part of Ta 5d lies far down, among the s bands, which pull its lower mark down to −10.0 eV, and can pull its centre too, which comes out at −3.35 eV, so neither is given as a value.", "Part of P 3p lies far down, among the s bands, which pull its lower mark down to −13.1 eV, and can pull its centre too, which comes out at −7.74 eV, so neither is given as a value.", "The highest energy at which Cs 5p holds most of the states is −7.41 eV, and the next band begins 1.40 eV above that."]}, "run_times": {"this_property": ["Our DFT code, r²SCAN+rVV10 single point with density of states (72 atoms, 3×3×3 k-mesh, 140-point k-mesh for the density of states): 35 min on 16 vCPUs (Intel Xeon)."]}}